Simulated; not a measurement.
{"formula": "NiPdTeO6", "space_group": "P4_2nm", "property": "effective masses", "method": {"name": "r²SCAN+U without spin–orbit coupling or phonons, as the bare bands' conductivity masses, averaged over each edge's carriers at 300 K", "program": "The DFT code and BoltzTraP2 26.3.1"}, "notes": ["A carrier's mass is the harmonic mean over directions.", "The distance to the next band is the least at one k-point, among the states within 0.1 eV of the edge.", "The masses are averaged over magnetic domains.", "The moments are held in their order, which a real crystal may have lost at 300 K. Another order, even of nearly the same energy, can halve or double a heavy mass.", "These masses can depend strongly on the U, and with the same U two codes differed by a quarter in one of our tests. Real carriers in such a crystal may hop as small polarons, which are left out.", "The remaining notes are on the crystal's structure and ground state.", "In our tests on oxides of divalent Mn or Ni, the gap in r²SCAN with a U was mostly too narrow, by up to 1.8 eV.", "r²SCAN+U can choose the wrong magnetic order, or give one to a crystal that really has none."], "caution": "Some of these results are doubtful; see the notes after them.", "values": {"electron_mass_mₑ": 0.78, "electron_masses_by_direction_mₑ": {"in the ab plane": 0.61, "along c": 1.9}, "electron_density_of_states_mass_mₑ": 0.8, "effective_density_of_conduction_states_at_300_K_per_cm3": 1.8e+19, "distance_to_the_next_conduction_band_of_its_spin_eV": 0.1, "hole_mass_mₑ": 9.8, "hole_masses_by_direction_mₑ": {"in the ab plane": 8.1, "along c": 17}, "hole_density_of_states_mass_mₑ": 8.9, "effective_density_of_valence_states_at_300_K_per_cm3": 6.7e+20, "distance_to_the_next_valence_band_of_its_spin_eV": 0.0}, "structure": {"cell": {"a": 4.581, "c": 9.201}, "sites": [["Ni", "2a", 0, 0, 0], ["Pd", "2a", 0, 0, 0.3327], ["Te", "2a", 0, 0, 0.6679], ["O", "4c", 0.1903, 0.1903, 0.5042], ["O", "4c", 0.1926, 0.1926, 0.829], ["O", "4c", 0.1997, 0.1997, 0.1664]], "relaxed_in": "r²SCAN+U (U = 2.4 eV on Ni)", "starting_structure": "a calculated one from the Alexandria database"}, "ground_state": {"method": "r²SCAN+U", "program": "dft", "energy_above_hull_meV_per_atom": 0, "magnetic_order": "antiferromagnetic"}, "notes_on_the_results": {"notes": ["HSE06 puts a band edge in another valley, so the masses may differ from these.", "The gap of these bands, 0.82 eV, is well under HSE06's, 1.86, but HSE06 can overstate the gaps of such compounds, so either may be the nearer.", "The magnetic cell is twice as large as the crystal's primitive cell. That folds the bands, so the next band can be the same one, brought from another wavevector."], "on_the_method": {"known_error": "We have no test on magnets or on bands as narrow as its holes', whose masses depend strongly on the functional and the U, and whose real carriers often hop as small polarons."}}, "run_times": {"this_property": ["r²SCAN+U single point with band energies, 8 runs (36 atoms, 96 k-points, spin-polarised): from 63 s (bands at 9 k-points) to 4.8 min (bands at 260 k-points) on 16 vCPUs (AMD EPYC), summing to 27 min.", "BoltzTraP2, band interpolation and Boltzmann transport (36 atoms, 20 bands, 557 irreducible k-points): 27 s on 4 vCPUs (Intel Xeon).", "Together these used 7.1 vCPU-hours."]}}